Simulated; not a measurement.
{"material": "ZrO2 with Tm on 12.5% of the cation sites and compensating vacancies on 3.12% of the O sites, stress-free", "series": ["ZrO2 with 4 X on cation sites and 2 anion vacancies, in a cell of 32 formula units, stress-free: the element X changes", "Fluorite oxides with 4 Tm on cation sites and 2 anion vacancies, in a cell of 32 formula units, stress-free: the host changes", "ZrO2 with 2n Tm on cation sites and n anion vacancies, in a cell of 32 formula units, stress-free: the number n changes"], "method": "Plane-wave PAW DFT in our DFT code, with static nuclei, in a neutral periodic cell of 32 formula units, Zr28Tm4O62. Structures were searched with the learned potential PET-MAD, which also proposed the steps, and relaxed on r²SCAN+rVV10's forces at the k-point (¼, ¼, ¼). Values in r²SCAN, PBEsol and LDA are each relaxed again in that functional, on its own lattice, and HSE06's are single points on the r²SCAN+rVV10 structures. Energies, gaps and charges are taken on four k-points that include Γ, after a search for lower electronic states, which also tries spin in the main method, and in the others if the gap is narrow. A gap is between the last filled and the first empty level there, a defect's included. The smooth cutoff is centred at 570 eV, or 510 eV in HSE06. The cell's edges are free and its angles held. The polar phase's long axis is a, its polar and spacer layers alternate along b, and its polar axis is c. Space groups are those of the pure oxides. The starting state was tested for a plateau by relaxing its atoms further, towards 0.001 eV/Å, and then its cell if they moved, and any fall of over 0.5 meV per formula unit was kept. The reversed states and any minimum on a route weren't tested so. The cations are in one fixed quasi-random arrangement. The 4f shell of Tm is held in the core. Coordinations are Hoppe's effective ones, with their weighted bond lengths. The dopants' and vacancies' sites aren't searched again in the reversed state, so it can differ in energy. Uniform reversal is a climbing elastic band on which the rows of anions along c are held in step, as is the ions' net shift along a and b. The atoms are otherwise free. A barrier is its top over the starting state. That top wasn't tested for a second unstable direction, so a lower way may lie beside it. The polarisation is half the charge that a reversal moves along c, by Berry phases. Those phases, and the images' and the reversed state's energies, are at (¼, ¼, ¼). The steepest slope is the field along c at which the band's own path would run downhill throughout. Nothing is relaxed in a field, so it only estimates the intrinsic coercive field. Real films switch by nuclei and moving walls, at lower fields.", "known_errors": ["The checks against measurements give mean differences, for r²SCAN+rVV10 unless another method is named. Our marks were set beforehand. A value's is in brackets, and changes between compositions or stresses have to be within 50% of their size, with 80% going the right way.", "The polarisation by the tetragonal route, against spontaneous ones inferred from Y-doped HfO2 films: 12% off on 3 values (mark 20%). This met our marks.", "That polarisation, against √3 times the remanent one of (111) HfO2 films with Ce, Y or Zr: 2.1 times as large on 5 values (mark 20%); the changes are 46% off; 2 of 2 go the right way. This missed our marks. A remanent value counts only the part of a film that is polar and switches.", "The steepest slope of a uniform reversal's energy against its polarisation, on the route where it's least, against the coercive fields along c of (111) HfO2 films with Ce, Y or Zr: 7.7 times as large on 5 values (mark 50%). This missed our marks. Films switch by nuclei and moving walls.", "Barriers have no measured values. Other dopants weren't checked, nor the effects of vacancies or strain.", "VASP's r²SCAN+rVV10 differs by 4% on 22 barriers (of 74 meV per formula unit on average).", "In undoped crystals, on 24 barriers (of 106 meV per formula unit on average), the differences from the RPA are 5% for r²SCAN+rVV10, 7% for r²SCAN, 5% for PBEsol, 9% for LDA and 12% for HSE06.", "The free path is searched twice, the second time harder, and the lower sound one is kept. ", "Our DFT code warns that the Berry phases' mesh is coarse, but 2×2×4 k-points changed 15 polarisations by 0.3% at most.", "Another quasi-random arrangement of the dopants changed 48 uniform barriers by 11% on average, and 37 meV per formula unit at most."], "starting_state": {"r²SCAN+rVV10": {"a_b_c_A": [5.253, 5.106, 5.129], "volume_per_cation_site_A3": 34.39, "by_element": {"Tm": {"coordination": 6.7, "bond_A": 2.262, "bader_charge_e": 2.21}, "Zr": {"coordination": 6.5, "bond_A": 2.139, "bader_charge_e": 2.68}, "O": {"coordination": 3.4, "bond_A": 2.151, "bader_charge_e": -1.35}}, "mean_anion_shifts_from_fluorite_A": {"tetragonal_along_a": 0.295, "polar_along_c": 0.221, "antipolar_along_c": 0.209}}, "gap_eV": {"r²SCAN+rVV10": 4.04, "HSE06": 5.13}}, "uniform_reversal": {"by the tetragonal structure": {"motion": "The threefold oxygens go back through their fluorite sites, and the same layers end polar.", "no_band_to_a_reversed_state": "In r²SCAN+rVV10 the reversed state distorted past our own limits for counting it as that phase, or changed its variant. It ended 0.29 Å rms from the pure polar phase, with 5 atoms over 0.7 Å from its sites, and 38% of the way to the tetragonal phase.", "barrier_to_the_tetragonal_phase_meV_per_formula_unit": {"r²SCAN+rVV10": 7.5, "HSE06": 8.1}, "r²SCAN+rVV10": {"tetragonal_minimum": "yes", "anions'_mean_travel_against_the_cations_A": 0.215, "effective_charge_of_an_anion_over_that_travel_e": -2.0, "images": {"charge_switched_uC_per_cm2": [0.0, 5.1, 10.0, 14.2, 22.9, 31.2, 38.8], "energy_meV_per_formula_unit": [0.0, 2.5, 6.3, 7.5, 0.9, -13.5, -21.1], "largest_force_left_eV_per_A": 0.07}}, "top": {"r²SCAN+rVV10": {"a_b_c_A": [5.232, 5.116, 5.129], "volume_per_cation_site_A3": 34.32, "by_element": {"Tm": {"coordination": 6.9, "bond_A": 2.273, "bader_charge_e": 2.22}, "Zr": {"coordination": 6.3, "bond_A": 2.136, "bader_charge_e": 2.69}, "O": {"coordination": 3.3, "bond_A": 2.149, "bader_charge_e": -1.36}}, "mean_anion_shifts_from_fluorite_A": {"tetragonal_along_a": 0.259, "polar_along_c": 0.136, "antipolar_along_c": 0.115}}, "gap_eV": {"r²SCAN+rVV10": 4.14, "HSE06": 5.22}}}, "with the layers changing roles": {"motion": "The spacer layers turn polar as the polar ones turn into spacers. Halfway is the Pbcn structure, or the tetragonal one where the antipolar shift vanishes.", "no_band_to_a_reversed_state": "In r²SCAN+rVV10 the reversed state relaxed to a structure nearer to the tetragonal phase. It ended 0.17 Å rms from the pure tetragonal phase, with 0 atoms over 0.7 Å from its sites, and 12% of the way to the polar phase."}, "across the cation planes": {"motion": "The threefold oxygens go on through a plane of cations, by the Pbcm structure. That moves charge the opposite way to the other two routes.", "no_band_to_a_reversed_state": "In r²SCAN+rVV10 the reversed state distorted past our own limits for counting it as that phase, or changed its variant. It ended 0.29 Å rms from the pure polar phase, with 4 atoms over 0.7 Å from its sites, and 44% of the way to the tetragonal phase."}}, "run_times": ["tighter r²SCAN+rVV10 relaxations of the phases in our DFT code, 12 runs (94 atoms): 51 to 81 s each on 8 vCPUs (AMD EPYC 9755).", "one route's r²SCAN+rVV10 relaxations and elastic bands in our DFT code, with starts and steps from PET-MAD, 3 runs (94 atoms): 309 to 786 s each on 8 vCPUs (AMD EPYC 9755).", "r²SCAN+rVV10 single points in our DFT code, with a search for lower electronic states and Bader charges (94 atoms): 987 s on 8 vCPUs (AMD EPYC 9755).", "the phases, bands and saddle relaxed again in r²SCAN, in our DFT code, with steps from PET-MAD (94 atoms): 242 s on 8 vCPUs (AMD EPYC 9755).", "tighter r²SCAN relaxations of the phases in our DFT code (94 atoms): 188 s on 8 vCPUs (AMD EPYC 9755).", "r²SCAN single points in our DFT code, with a search for lower electronic states (94 atoms): 402 s on 8 vCPUs (AMD EPYC 9755).", "the phases, bands and saddle relaxed again in PBEsol, in our DFT code, with steps from PET-MAD (94 atoms): 183 s on 8 vCPUs (AMD EPYC 9755).", "tighter PBEsol relaxations of the phases in our DFT code (94 atoms): 217 s on 8 vCPUs (AMD EPYC 9755).", "PBEsol single points in our DFT code, with a search for lower electronic states (94 atoms): 252 s on 8 vCPUs (AMD EPYC 9755).", "the phases, bands and saddle relaxed again in LDA, in our DFT code, with steps from PET-MAD (94 atoms): 246 s on 8 vCPUs (AMD EPYC 9755).", "tighter LDA relaxations of the phases in our DFT code (94 atoms): 174 s on 8 vCPUs (AMD EPYC 9755).", "LDA single points in our DFT code, with a search for lower electronic states (94 atoms): 233 s on 8 vCPUs (AMD EPYC 9755).", "HSE06 single points in our DFT code, with a search for lower electronic states (94 atoms): 38 s on one H100.", "r²SCAN+rVV10 single points in our DFT code, with a search for lower electronic states and Berry phases (94 atoms): 386 s on 8 vCPUs (AMD EPYC 9755).", "r²SCAN+rVV10 single points in our DFT code, with a search for lower electronic states, 2 runs (94 atoms): 174 to 200 s each on 8 vCPUs (AMD EPYC 9755)."]}